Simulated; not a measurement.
{"material": "P4₂/mnm IrO₂(110) on Pm-3m YPt₃(100)", "family": "joints between two conductors", "design": {"substrate": "YPt3", "film": "IrO2", "fit": 1}, "method": "One abrupt interface between two stoichiometric slabs in vacuum, at 0 K, with the film strained to the substrate. Indices are on the axes of each space group's standard setting. Each crystal was relaxed beforehand in r²SCAN+rVV10 in VASP. The learned potential PET-MAD ranked its faces and endings, and with D3 chose the arrangement, and but for magnetic metals and some other magnets set the film's thinning and inner displacements and each slab's far face, which DFT holds as they are. r²SCAN+rVV10 in our DFT code (PAW, 480 eV, dipole correction) relaxed up to 6 Å on each side of the interface, and the same atoms of each slab alone, for up to three pairs of endings. The values are those of the pair with the highest work of separation less the cost of its two cuts, which is the potential's less what the bare slabs gain in DFT.", "check_against_measurements": {"summary": "The works were compared with published values for 30 pairs. The 6 pairs of solid elements, whose values rest on estimated surface energies, were 0.27 J/m² off (root mean square), but the 24 of a metal on a carbide, nitride or boride, mostly measured as liquid drops and then raised by 28% (the median by which the solid metals' calculated surface energies exceed their liquids' measured surface tensions), were 1.3 J/m² too high on average, and their differences hardly beat predicting none (1.15 against 1.26 J/m²). The work functions of 41 faces, nearly all of elements, were 0.31 eV off, and 0.11 eV too low on average. Works between other compounds, and the distance, are unchecked. About a fifth of the library was added after this comparison: most of its magnets, ordered alloys and semimetals, every crystal of over 24 atoms, and those with Pr, Nd or a noble gas.", "properties": {"work of separation": {"bar": "missed, with an error in a change of 1.18 J/m², against a bar of 0.45 and 1.44 for predicting no change", "least_change_taken_as_resolved": "1.45 J/m²"}, "contact potential": {"bar": "missed, with an error in a change of 0.41 eV, against a bar of 0.30 and 0.82 for predicting no change", "least_change_taken_as_resolved": "0.45 eV"}}}, "warnings": ["Nothing tests how far the two crystals would react in time, or whether this interface could be grown. Other faces, endings or oxygen contents can give very different values."], "caution": "Some of these results are doubtful; see the notes after them.", "substrate": {"formula": "YPt3", "space_group": "Pm-3m", "lattice_lengths_A": [4.088, 4.088, 4.088], "face": "(100)", "cells_in_the_ending": 1, "outer_planes_before_relaxing": "YPt, Pt₂ at 2.0 Å", "on_the_relaxed_bare_face": "each element's outermost atom lies at a depth of 0.0 Å for Y and 0.3 Å for Pt", "bare_work_function_eV": 3.99}, "film": {"formula": "IrO2", "space_group": "P4_2/mnm", "lattice_lengths_A": [4.47, 4.47, 3.159], "face": "(110)", "cells_in_the_ending": 1, "outer_planes_before_relaxing": "O, Ir₂O₂ at 1.2 Å, O at 2.4 Å", "on_the_relaxed_bare_face": "each element's outermost atom lies at a depth of 0.0 Å for O and 1.1 Å for Ir", "note": "The lattice lengths are the unstrained crystal's, and the bare levels the strained film's.", "bare_work_function_eV": 6.11}, "fit": "4 cells of IrO₂(110) on 5 of YPt₃(100), with [1-1-2] along [012], in 83.6 Å² and 156 atoms; the film is strained by +2.3% and +2.2% in the plane and −0.8% along its normal", "values": {"work_of_separation_J_per_m2": 3.63, "shortest_distance_across_A": 2.2, "contact_potential_eV": 2.12}, "standard_errors": {}, "definitions": {"work_of_separation_J_per_m2": "The energy to part the interface into two relaxed slabs, with the film still strained.", "shortest_distance_across_A": "The shortest distance between an atom of the substrate and one of the film.", "contact_potential_eV": "The film's work function less the substrate's, on the bare faces that join."}, "search": ["the learned potential PET-MAD, with D3's dispersion, relaxed 32 placings of 2 pairs of endings, and has a work of separation of 3.49 J/m² for this one", "YPt₃ ends, before relaxing and in one cell of its face, in YPt, Pt₂ at 2.0 Å", "IrO₂ ends, before relaxing and in one cell of its face, in O, Ir₂O₂ at 1.2 Å, O at 2.4 Å"], "other_endings": ["in the same DFT with YPt₃ ending in Pt₂, YPt at 2.0 Å, which ranks 1.63 J/m² behind: contact potential +0.94 eV and work of separation 1.99 J/m², with a bare work function of 5.17 eV for YPt₃ and O–Pt nearest across (its joined cell's furthest atom, of Pt, moved 0.75 Å; less sure, for a rearranged bare slab)"], "bonding": "shortest distance across 2.20 Å (O–Y, the film's atom first); contacts within 1.17 times their covalent radii and 0.7 Å of both atoms' shortest: O–Y 14.4 per nm² at 2.20–2.84 Å, Ir–Pt 4.8 per nm² at 2.58–2.73 Å, Ir–Y 3.6 per nm² at 2.80–2.84 Å", "structure": {"cell_A": [[4.088, 8.176, 0.0], [-8.176, 4.088, 0.0], [0.0, 0.0, 38.4]], "symbols": "Pt Pt Y Pt Pt Pt Y Pt Pt Pt Y Pt Pt Pt Y Pt Pt Pt Y Pt Pt Pt Y Pt Pt Pt Y Pt Pt Pt Y Pt Pt Pt Y Pt Pt Pt Y Pt Pt Pt Y Pt Pt Pt Y Pt Pt Pt Y Pt Pt Pt Y Pt Pt Pt Y Pt O Ir Ir O O O O Ir Ir O O O O Ir Ir O O O O Ir Ir O O O O Ir Ir O O O O Ir Ir O O O O Ir Ir O O O O Ir Ir O O O O Ir Ir O O O O Ir Ir O O O O Ir Ir O O O O Ir Ir O O O O Ir Ir O O O O Ir Ir O O O O Ir Ir O O O O Ir Ir O O O", "substrate_atoms": 60, "positions_from_the_learned_potential_A": [[-4.09, 6.13, 7.42], [-2.04, 4.09, 7.42], [-4.09, 4.09, 9.37], [-2.04, 6.13, 9.39], [-4.09, 6.13, 11.43], [-2.05, 4.09, 11.42], [-4.02, 4.1, 13.55], [-2.08, 6.2, 13.35], [-4.41, 6.23, 15.51], [-2.0, 5.42, 15.92], [-4.04, 4.47, 17.96], [-0.97, 7.01, 17.89], [-4.09, 10.22, 7.42], [-2.04, 8.17, 7.42], [-4.09, 8.18, 9.37], [-2.04, 10.22, 9.39], [-4.09, 10.22, 11.43], [-2.05, 8.17, 11.42], [-4.12, 8.22, 13.5], [-2.04, 10.19, 13.41], [-4.07, 10.26, 15.56], [-2.06, 8.18, 15.56], [-4.04, 8.22, 17.68], [-1.67, 10.21, 17.56], [-0.0, 2.04, 7.42], [-6.13, 4.09, 7.42], [-8.18, 4.09, 9.37], [-6.13, 6.13, 9.39], [-0.0, 2.04, 11.43], [-6.13, 4.09, 11.42], [-4.04, 12.23, 13.44], [-6.14, 6.15, 13.36], [0.32, 1.92, 15.52], [-6.06, 3.99, 15.57], [-3.76, 12.03, 17.95], [-6.19, 6.18, 17.6], [-0.0, 6.13, 7.42], [-6.13, 8.17, 7.42], [0.0, 4.09, 9.37], [2.04, 6.13, 9.39], [-0.0, 6.13, 11.43], [-6.13, 8.17, 11.42], [-0.07, 4.14, 13.63], [2.03, 6.12, 13.46], [0.39, 6.41, 15.68], [2.0, 4.2, 15.65], [-0.25, 3.8, 18.03], [1.66, 5.91, 17.92], [-0.0, 10.22, 7.42], [2.04, 8.17, 7.42], [0.0, 8.18, 9.37], [-2.04, 2.04, 9.39], [-0.0, 10.22, 11.43], [2.04, 8.17, 11.42], [0.03, 8.14, 13.43], [-2.03, 2.0, 13.35], [-0.15, 10.08, 15.4], [2.27, 8.31, 15.56], [0.9, 9.06, 18.03], [-1.99, 2.93, 15.92], [0.79, 4.83, 30.98], [-4.32, 9.94, 29.77], [1.3, 3.3, 29.86], [-4.97, 8.02, 29.9], [-2.65, 8.8, 29.9], [0.79, 4.83, 28.62], [-4.34, 9.93, 27.86], [0.78, 4.83, 26.68], [-3.81, 8.4, 26.68], [-1.92, 9.04, 26.69], [-5.71, 7.77, 26.68], [-4.33, 9.94, 25.48], [0.79, 4.82, 24.72], [-4.33, 9.93, 23.54], [1.3, 3.27, 23.52], [-4.99, 8.01, 23.53], [-2.64, 8.8, 23.53], [0.74, 4.77, 22.35], [-4.33, 9.94, 21.6], [0.88, 4.9, 20.37], [-3.8, 8.4, 20.42], [-1.93, 9.0, 20.34], [-5.68, 7.79, 20.33], [-4.51, 9.96, 19.1], [-6.36, 5.85, 30.98], [-3.3, 6.88, 29.77], [-5.85, 4.32, 29.86], [-3.95, 4.96, 29.9], [-1.63, 5.73, 29.9], [-6.37, 5.85, 28.62], [-3.31, 6.87, 27.86], [-6.37, 5.85, 26.68], [-2.79, 5.34, 26.68], [-0.9, 5.97, 26.69], [-4.69, 4.7, 26.68], [-3.3, 6.87, 25.48], [-6.37, 5.85, 24.72], [-3.3, 6.87, 23.54], [-5.86, 4.31, 23.49], [-3.96, 4.95, 23.52], [-1.62, 5.73, 23.54], [-6.38, 5.83, 22.28], [-3.28, 6.87, 21.6], [-6.35, 5.88, 20.18], [-2.74, 5.33, 20.43], [-0.86, 5.93, 20.48], [-4.66, 4.68, 20.14], [-3.14, 6.83, 19.14], [-5.34, 2.79, 30.98], [-2.28, 3.81, 29.77], [-0.74, 9.43, 29.86], [-2.93, 1.89, 29.9], [-0.6, 2.66, 29.9], [-5.34, 2.79, 28.62], [-2.29, 3.8, 27.86], [-5.35, 2.78, 26.68], [-1.77, 2.27, 26.68], [0.13, 2.9, 26.69], [0.42, 9.82, 26.68], [-2.28, 3.8, 25.48], [-5.35, 2.78, 24.72], [-2.28, 3.8, 23.54], [-0.75, 9.44, 23.52], [-2.94, 1.89, 23.53], [-0.6, 2.65, 23.54], [-5.33, 2.8, 22.29], [-2.29, 3.79, 21.61], [-5.38, 2.73, 20.18], [-1.75, 2.28, 20.41], [0.15, 2.96, 20.17], [0.42, 9.78, 20.2], [-2.24, 3.8, 19.13], [-0.23, 7.9, 30.98], [-1.25, 0.74, 29.77], [0.28, 6.37, 29.86], [2.18, 7.0, 29.9], [-3.67, 11.86, 29.9], [-0.23, 7.9, 28.62], [-1.27, 0.73, 27.86], [-0.24, 7.89, 26.68], [3.34, 7.38, 26.68], [-7.03, 3.93, 26.69], [1.44, 6.75, 26.68], [-1.26, 0.74, 25.48], [-0.24, 7.89, 24.72], [-1.26, 0.74, 23.55], [0.27, 6.36, 23.53], [2.17, 6.99, 23.53], [-3.66, 11.86, 23.53], [-0.22, 7.93, 22.36], [-1.22, 0.77, 21.61], [-0.29, 7.84, 20.36], [3.3, 7.39, 20.45], [-7.05, 3.93, 20.12], [1.43, 6.8, 20.55], [-1.28, 0.75, 19.15]], "relaxed_positions_A": [[-4.09, 6.13, 7.42], [-2.04, 4.09, 7.42], [-4.09, 4.09, 9.37], [-2.04, 6.13, 9.39], [-4.09, 6.13, 11.43], [-2.05, 4.09, 11.42], [-4.02, 4.1, 13.54], [-2.09, 6.2, 13.36], [-4.36, 6.2, 15.51], [-1.94, 5.44, 15.93], [-4.01, 4.41, 17.9], [-0.96, 7.13, 17.86], [-4.09, 10.22, 7.42], [-2.04, 8.17, 7.42], [-4.09, 8.18, 9.37], [-2.04, 10.22, 9.39], [-4.09, 10.22, 11.43], [-2.05, 8.17, 11.42], [-4.13, 8.21, 13.49], [-2.06, 10.19, 13.42], [-4.08, 10.26, 15.54], [-2.04, 8.16, 15.53], [-4.01, 8.2, 17.65], [-1.63, 10.14, 17.59], [-0.0, 2.04, 7.42], [-6.13, 4.09, 7.42], [-8.18, 4.09, 9.37], [-6.13, 6.13, 9.39], [-0.0, 2.04, 11.43], [-6.13, 4.09, 11.42], [-4.04, 12.25, 13.44], [-6.14, 6.14, 13.39], [0.33, 1.94, 15.56], [-6.06, 3.98, 15.54], [-3.71, 11.99, 17.9], [-6.16, 6.16, 17.61], [-0.0, 6.13, 7.42], [-6.13, 8.17, 7.42], [0.0, 4.09, 9.37], [2.04, 6.13, 9.39], [-0.0, 6.13, 11.43], [-6.13, 8.17, 11.42], [-0.08, 4.14, 13.64], [2.03, 6.13, 13.46], [0.44, 6.39, 15.7], [2.01, 4.17, 15.6], [-0.26, 3.77, 17.99], [1.73, 5.77, 17.89], [-0.0, 10.22, 7.42], [2.04, 8.17, 7.42], [0.0, 8.18, 9.37], [-2.04, 2.04, 9.39], [-0.0, 10.22, 11.43], [2.04, 8.17, 11.42], [0.02, 8.14, 13.44], [-2.05, 2.0, 13.35], [-0.16, 10.11, 15.4], [2.28, 8.33, 15.56], [1.0, 9.06, 18.0], [-2.0, 2.92, 15.92], [0.82, 4.81, 30.94], [-4.29, 9.92, 29.73], [1.33, 3.28, 29.82], [-4.94, 8.0, 29.86], [-2.62, 8.77, 29.86], [0.82, 4.81, 28.59], [-4.31, 9.91, 27.82], [0.81, 4.8, 26.65], [-3.78, 8.38, 26.65], [-1.89, 9.01, 26.66], [-5.68, 7.75, 26.65], [-4.3, 9.91, 25.45], [0.82, 4.8, 24.69], [-4.29, 9.91, 23.52], [1.33, 3.25, 23.49], [-4.95, 7.98, 23.5], [-2.61, 8.77, 23.51], [0.76, 4.75, 22.33], [-4.29, 9.92, 21.6], [0.9, 4.88, 20.34], [-3.76, 8.38, 20.44], [-1.89, 8.97, 20.38], [-5.64, 7.78, 20.33], [-4.34, 9.92, 19.14], [-6.33, 5.83, 30.94], [-3.27, 6.85, 29.73], [-5.82, 4.3, 29.82], [-3.92, 4.93, 29.86], [-1.6, 5.71, 29.86], [-6.34, 5.83, 28.59], [-3.28, 6.84, 27.82], [-6.34, 5.83, 26.65], [-2.76, 5.31, 26.65], [-0.87, 5.95, 26.66], [-4.66, 4.68, 26.65], [-3.27, 6.85, 25.45], [-6.34, 5.82, 24.69], [-3.27, 6.84, 23.52], [-5.83, 4.29, 23.48], [-3.93, 4.92, 23.5], [-1.59, 5.7, 23.52], [-6.35, 5.81, 22.27], [-3.26, 6.84, 21.6], [-6.3, 5.86, 20.17], [-2.71, 5.31, 20.43], [-0.84, 5.92, 20.46], [-4.63, 4.65, 20.14], [-3.2, 6.83, 19.17], [-5.31, 2.76, 30.94], [-2.25, 3.79, 29.73], [-0.71, 9.41, 29.82], [-2.9, 1.87, 29.86], [-0.57, 2.64, 29.86], [-5.31, 2.76, 28.59], [-2.26, 3.78, 27.82], [-5.32, 2.76, 26.65], [-1.74, 2.25, 26.65], [0.16, 2.88, 26.66], [0.45, 9.79, 26.65], [-2.25, 3.78, 25.45], [-5.32, 2.76, 24.69], [-2.25, 3.78, 23.52], [-0.72, 9.42, 23.49], [-2.9, 1.86, 23.51], [-0.57, 2.62, 23.52], [-5.29, 2.78, 22.27], [-2.25, 3.77, 21.59], [-5.33, 2.7, 20.18], [-1.71, 2.26, 20.4], [0.19, 2.94, 20.17], [0.46, 9.74, 20.19], [-2.22, 3.79, 19.12], [-0.2, 7.87, 30.94], [-1.22, 0.72, 29.73], [0.31, 6.34, 29.82], [2.21, 6.98, 29.86], [-3.64, 11.84, 29.86], [-0.2, 7.87, 28.59], [-1.24, 0.71, 27.82], [-0.21, 7.87, 26.65], [3.37, 7.36, 26.65], [-7.0, 3.9, 26.66], [1.47, 6.73, 26.65], [-1.23, 0.71, 25.45], [-0.21, 7.87, 24.69], [-1.23, 0.71, 23.52], [0.3, 6.33, 23.51], [2.21, 6.96, 23.52], [-3.63, 11.83, 23.51], [-0.16, 7.9, 22.34], [-1.2, 0.74, 21.59], [-0.25, 7.81, 20.33], [3.35, 7.36, 20.45], [-7.0, 3.91, 20.13], [1.47, 6.77, 20.47], [-1.2, 0.72, 19.13]], "largest_force_eV_per_A": 0.059}, "notes_on_the_results": {"warnings": ["The joined cell has rearranged, moving an atom of Pt in YPt₃ by 1.8 Å, and another search could end elsewhere."]}, "run_times": ["structure search with the learned potential PET-MAD and D3 (156 atoms): 434 s on 16 vCPUs (AMD EPYC).", "r²SCAN+rVV10 relaxation of a slab in our DFT code, 5 runs (60 to 156 atoms): 39 to 711 s each on 16 vCPUs (AMD EPYC, Intel Xeon).", "r²SCAN+rVV10 single point of a slab in our DFT code, 5 runs (60 to 156 atoms): 37 to 638 s each on 16 vCPUs (AMD EPYC, Intel Xeon)."]}